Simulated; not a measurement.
{"formula": "Na4ScIn3Si8O24", "space_group": "C2", "property": "Bader charges", "method": {"name": "r²SCAN, with Bader's analysis of the density", "program": "our DFT code", "known_error": "In our tests on over 100 crystals, our DFT code's and VASP's mean charges of an element differed by 0.01 e in the median, and by about 0.3 e at most, in perchlorates, where our DFT code's match a calculation with all the electrons."}, "notes": ["Sites are numbered by element in the order of the structure's list, and are given only where an element's atoms differ by 0.05 e or more.", "A Bader charge is not an oxidation state: in a salt it's usually smaller, and in an alloy it also counts how the atoms share the space.", "Our own script averages the atoms' charges, and gives any maximum of the density on a bond between two like atoms of a non-metal or metalloid to those atoms.", "The remaining notes are on the crystal's structure and ground state.", "The gap in r²SCAN is typically 20 to 30% too narrow, by our tests."], "structure": {"cell": {"a": 12.251, "b": 9.114, "c": 9.917, "beta": 123.16}, "sites": [["Na", "2a", 0, -0.0024, 0], ["Na", "2b", 0, 0.5, 0.5], ["Na", "4c", 0.251, 0.8947, 0.7529], ["Sc", "2a", 0, 0.5905, 0], ["In", "2b", 0, 0.0923, 0.5], ["In", "4c", 0.2488, 0.8013, 0.249], ["Si", "4c", 0.0012, 0.2841, 0.7935], ["Si", "4c", -0.0005, 0.7836, 0.2912], ["Si", "4c", 0.2499, 0.1118, 0.4575], ["Si", "4c", 0.2489, 0.6095, 0.9578], ["O", "4c", 0.0301, 0.4431, 0.1681], ["O", "4c", 0.036, 0.9435, 0.6794], ["O", "4c", 0.0471, 0.7745, 0.1669], ["O", "4c", 0.0484, 0.279, 0.6684], ["O", "4c", 0.1149, 0.2062, 0.9634], ["O", "4c", 0.1142, 0.7091, 0.4635], ["O", "4c", 0.136, 0.189, 0.2865], ["O", "4c", 0.136, 0.6854, 0.7852], ["O", "4c", 0.1976, 0.6163, 0.0785], ["O", "4c", 0.2019, 0.1166, 0.582], ["O", "4c", 0.2153, 0.4522, 0.5731], ["O", "4c", 0.2152, 0.9497, 0.0708]], "relaxed_in": "r²SCAN", "starting_structure": "a calculated one from the Materials Project"}, "values": {"mean_charges_e": {"Na": 0.89, "Sc": 2.16, "In": 2.06, "Si": 3.33, "O": -1.61}, "charges_of_unlike_sites_e": {"O1": -1.57, "O2": -1.57, "O3": -1.56, "O4": -1.54, "O5": -1.7, "O6": -1.7, "O7": -1.7, "O8": -1.7, "O9": -1.56, "O10": -1.53, "O11": -1.57, "O12": -1.57}, "mean_basin_volumes_Å3": {"Na": 8.3, "Sc": 8.3, "In": 11.2, "Si": 2.8, "O": 15.3}}, "ground_state": {"method": "r²SCAN", "program": "our DFT code", "energy_above_hull_meV_per_atom": 0, "magnetic_order": "none"}, "run_times": {"this_property": ["Our DFT code, r²SCAN single point with Bader charges (40 atoms, 80 k-points): 30 s on 16 vCPUs (Intel Xeon)."]}}